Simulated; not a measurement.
{"series": "Wet etching of GeH₂(OH)–SeGeH₃, with 3 further water molecules", "what_changes": "the etchant", "about": "These values are gathered from the members' own records, and the series may have further members that aren't given here. A pair of members is compared in the methods that have both. The methods disagree on it if two put it in opposite orders, each by more than any stated margin, and it's otherwise too close to tell if one is within that margin. Signs are counted likewise. A percentage is null where the mean size is within the margin. Agreement between methods doesn't show that they're right.", "quantities": [{"quantity": "the free-energy barrier at 25 °C, in kJ/mol, as the largest rise from the separate reactants, their complex or an intermediate", "methods_and_checks": ["Each cluster is a free molecule, whose name gives the bond that breaks after a dash, or as atoms 1 and 2 of its SMILES, and one step's rate isn't a film's etch rate. The functionals' values are def2-TZVPD single points by PySCF 2.15.1, in SMD water unless another continuum is named, on B3LYP-D4's structures, which a learned potential proposed, and with B3LYP-D4's vibrations. Any CCSD(T) is Psi4 1.11's DLPNO, with MP2's correction to the basis limit and ωB97M-V's solvation. The separate reactants are the cluster alone, and the etchant with its waters, each at 1 mol/L but for water, which is pure. Every method's barrier is along the path whose top is the lowest found by ωB97M-V, though it may start from a minimum beside that path, and every method's highest free energy is on that same path, which needn't be the lowest by the other methods. These calculations missed their check against measurements. ωB97M-V's barriers are 13 kJ/mol (17%) off on average for molecules in water, and order 49 of 53 clearly different pairs rightly, but its differences are about as far off as the measured ones are large. Against films' etch rates it's 27 kJ/mol (30%) off for Si, Ge and their compounds, and 44 (54%) too low for metals' oxides. It orders only 24 of 35 clear pairs of films rightly, and wrongly makes nitride faster than silica in dilute HF, and Ge slower than Si in H₂O₂.", {"for": ["OH⁻", "H₃O⁺ (hydrolysis)"], "about": "Water's own path also runs in such a bath, so a barrier above water's doesn't mean that this etchant slows the step."}, {"for": ["H₃O⁺ (hydrolysis)"], "about": "H₃O⁺ has to stay beside the bond, and one of its own few waters attacks, so its barrier is probably higher than in a bath. "}, {"for": ["HCl", "HBr"], "about": "The etchant's parts start together, and the cost of bringing them together from a dilute bath is left out."}, {"for": ["H₂O₂, as an oxidant"], "about": "In our oxidations by peroxides, ωB97M-V is on average 14 kJ/mol (about 12% of the barrier) above CCSD(T) at 100 highest saddles whose O–O is over 1.7 Å, by up to 49, but on average level with it at 292 shorter ones. So a barrier with a long O–O is probably too high, and its choice between two mechanisms with unlike O–O lengths is unreliable."}, {"for": ["H₂O₂, as an oxidant"], "about": "The products' complex is the lowest oxidised form that was found, which may lie further steps beyond the last saddle."}], "members": [{"member": "water", "note": "Direct.", "ωB97M-V": 74.2, "PBE0-D3(BJ)": 67.8, "r²SCAN-D4": 62.9, "LC-ωPBE-D3(BJ)": 74.2, "ωB97M-V in C-PCM": 79.9}, {"member": "OH⁻", "note": "Direct.", "ωB97M-V": 41.5, "PBE0-D3(BJ)": 38.5, "r²SCAN-D4": 32.6, "LC-ωPBE-D3(BJ)": 46.5, "ωB97M-V in C-PCM": 30.4}, {"member": "H₃O⁺ (hydrolysis)", "note": "Associative. Its record lists a doubt.", "ωB97M-V": 99.7, "PBE0-D3(BJ)": 101.2, "r²SCAN-D4": 100.0, "LC-ωPBE-D3(BJ)": 102.1}, {"member": "HF", "note": "Associative.", "ωB97M-V": 65.4, "PBE0-D3(BJ)": 63.9, "r²SCAN-D4": 60.5, "LC-ωPBE-D3(BJ)": 66.4, "ωB97M-V in C-PCM": 76.4}, {"member": "H₃PO₄", "note": "Direct. Its record lists a doubt.", "ωB97M-V": 81.3, "PBE0-D3(BJ)": 77.5, "r²SCAN-D4": 73.4, "LC-ωPBE-D3(BJ)": 80.9, "ωB97M-V in C-PCM": 83.3}, {"member": "HCl", "note": "Associative. Its zero leaves out the coming together of Cl⁻ and H₃O⁺ from a dilute bath, whose free energy is +22 kJ/mol by ωB97M-V at 1 mol/L, from three waters round each. Its record lists a doubt.", "ωB97M-V": 57.3, "PBE0-D3(BJ)": 55.8, "r²SCAN-D4": 58.8, "LC-ωPBE-D3(BJ)": 56.1, "ωB97M-V in C-PCM": 67.5}, {"member": "HBr", "note": "Direct. Its zero leaves out the coming together of Br⁻ and H₃O⁺ from a dilute bath, whose free energy is +25 kJ/mol by ωB97M-V at 1 mol/L, from three waters round each. Its record lists a doubt.", "ωB97M-V": 67.2, "PBE0-D3(BJ)": 63.8, "r²SCAN-D4": 66.8, "LC-ωPBE-D3(BJ)": 66.7, "ωB97M-V in C-PCM": 77.9}, {"member": "H₂O₂, as an oxidant", "note": "Oxidation in several steps. Its record lists a doubt.", "ωB97M-V": 143.0, "PBE0-D3(BJ)": 114.1, "r²SCAN-D4": 71.6, "LC-ωPBE-D3(BJ)": 168.0, "ωB97M-V in C-PCM": 142.2}]}, {"quantity": "the path's highest free energy above the separate reactants at 25 °C, in kJ/mol", "methods_and_checks": ["Each cluster is a free molecule, whose name gives the bond that breaks after a dash, or as atoms 1 and 2 of its SMILES, and one step's rate isn't a film's etch rate. The functionals' values are def2-TZVPD single points by PySCF 2.15.1, in SMD water unless another continuum is named, on B3LYP-D4's structures, which a learned potential proposed, and with B3LYP-D4's vibrations. Any CCSD(T) is Psi4 1.11's DLPNO, with MP2's correction to the basis limit and ωB97M-V's solvation. The separate reactants are the cluster alone, and the etchant with its waters, each at 1 mol/L but for water, which is pure. Every method's barrier is along the path whose top is the lowest found by ωB97M-V, though it may start from a minimum beside that path, and every method's highest free energy is on that same path, which needn't be the lowest by the other methods. These calculations missed their check against measurements. ωB97M-V's barriers are 13 kJ/mol (17%) off on average for molecules in water, and order 49 of 53 clearly different pairs rightly, but its differences are about as far off as the measured ones are large. Against films' etch rates it's 27 kJ/mol (30%) off for Si, Ge and their compounds, and 44 (54%) too low for metals' oxides. It orders only 24 of 35 clear pairs of films rightly, and wrongly makes nitride faster than silica in dilute HF, and Ge slower than Si in H₂O₂.", {"for": ["OH⁻", "H₃O⁺ (hydrolysis)"], "about": "Water's own path also runs in such a bath, so a barrier above water's doesn't mean that this etchant slows the step."}, {"for": ["H₃O⁺ (hydrolysis)"], "about": "H₃O⁺ has to stay beside the bond, and one of its own few waters attacks, so its barrier is probably higher than in a bath. "}, {"for": ["HCl", "HBr"], "about": "The etchant's parts start together, and the cost of bringing them together from a dilute bath is left out."}, {"for": ["H₂O₂, as an oxidant"], "about": "In our oxidations by peroxides, ωB97M-V is on average 14 kJ/mol (about 12% of the barrier) above CCSD(T) at 100 highest saddles whose O–O is over 1.7 Å, by up to 49, but on average level with it at 292 shorter ones. So a barrier with a long O–O is probably too high, and its choice between two mechanisms with unlike O–O lengths is unreliable."}, {"for": ["H₂O₂, as an oxidant"], "about": "The products' complex is the lowest oxidised form that was found, which may lie further steps beyond the last saddle."}], "members": [{"member": "water", "ωB97M-V": 74.2, "PBE0-D3(BJ)": 67.8, "r²SCAN-D4": 62.9, "LC-ωPBE-D3(BJ)": 74.2, "ωB97M-V in C-PCM": 79.9}, {"member": "OH⁻", "ωB97M-V": 41.5, "PBE0-D3(BJ)": 38.5, "r²SCAN-D4": 31.7, "LC-ωPBE-D3(BJ)": 46.5, "ωB97M-V in C-PCM": 30.4}, {"member": "H₃O⁺ (hydrolysis)", "ωB97M-V": 99.7, "PBE0-D3(BJ)": 101.2, "r²SCAN-D4": 100.0, "LC-ωPBE-D3(BJ)": 102.1}, {"member": "HF", "ωB97M-V": 65.4, "PBE0-D3(BJ)": 63.9, "r²SCAN-D4": 60.5, "LC-ωPBE-D3(BJ)": 66.4, "ωB97M-V in C-PCM": 76.4}, {"member": "H₃PO₄", "ωB97M-V": 81.3, "PBE0-D3(BJ)": 77.5, "r²SCAN-D4": 73.4, "LC-ωPBE-D3(BJ)": 80.9, "ωB97M-V in C-PCM": 83.3}, {"member": "HCl", "ωB97M-V": 57.3, "PBE0-D3(BJ)": 55.8, "r²SCAN-D4": 58.8, "LC-ωPBE-D3(BJ)": 56.1, "ωB97M-V in C-PCM": 67.5}, {"member": "HBr", "ωB97M-V": 67.2, "PBE0-D3(BJ)": 63.8, "r²SCAN-D4": 66.8, "LC-ωPBE-D3(BJ)": 66.7, "ωB97M-V in C-PCM": 77.9}, {"member": "H₂O₂, as an oxidant", "ωB97M-V": 143.0, "PBE0-D3(BJ)": 114.1, "r²SCAN-D4": 71.6, "LC-ωPBE-D3(BJ)": 168.0, "ωB97M-V in C-PCM": 142.2}]}, {"quantity": "the free energy of the whole reaction with the neutral reagent, between separate molecules with no explicit water at 25 °C, in kJ/mol", "methods_and_checks": ["Each cluster is a free molecule, whose name gives the bond that breaks after a dash, or as atoms 1 and 2 of its SMILES, and one step's rate isn't a film's etch rate. The functionals' values are def2-TZVPD single points by PySCF 2.15.1, in SMD water unless another continuum is named, on B3LYP-D4's structures, which a learned potential proposed, and with B3LYP-D4's vibrations. Any CCSD(T) is Psi4 1.11's DLPNO, with MP2's correction to the basis limit and ωB97M-V's solvation. The separate reactants are the cluster alone, and the etchant with its waters, each at 1 mol/L but for water, which is pure.", "Against eight measured equilibria, ωB97M-V's net reactions are 28 kJ/mol (109%) too favourable for the four in which HF replaces a borate's OH, and 6 (47%) off on average for the rest.", {"for": ["HF"], "about": "Against the NBS tables (Wagman et al., J. Phys. Chem. Ref. Data 11, Suppl. 2, 1982), ωB97M-V in SMD hydrates a lone HF 14 kJ/mol (43%) too weakly, and a water 4 kJ/mol (16%) too strongly, which by itself makes the side with HF too high."}], "members": [{"member": "water", "ωB97M-V": 15.0, "PBE0-D3(BJ)": 24.8, "r²SCAN-D4": 16.7, "LC-ωPBE-D3(BJ)": 17.6, "CCSD(T)": 19.9, "ωB97M-V in C-PCM": 14.6}, {"member": "HF", "ωB97M-V": -15.8, "PBE0-D3(BJ)": -4.0, "r²SCAN-D4": -14.9, "LC-ωPBE-D3(BJ)": -12.9, "CCSD(T)": -7.2, "ωB97M-V in C-PCM": -12.3}, {"member": "H₃PO₄", "ωB97M-V": 8.6, "PBE0-D3(BJ)": 17.9, "r²SCAN-D4": 12.1, "LC-ωPBE-D3(BJ)": 10.4, "CCSD(T)": 12.7, "ωB97M-V in C-PCM": 12.7}, {"member": "HCl", "ωB97M-V": -24.9, "PBE0-D3(BJ)": -19.9, "r²SCAN-D4": -23.2, "LC-ωPBE-D3(BJ)": -20.8, "CCSD(T)": -19.8, "ωB97M-V in C-PCM": -19.6}, {"member": "HBr", "ωB97M-V": -30.9, "PBE0-D3(BJ)": -27.8, "r²SCAN-D4": -29.7, "LC-ωPBE-D3(BJ)": -27.1, "CCSD(T)": -27.3, "ωB97M-V in C-PCM": -25.5}, {"member": "H₂O₂, as an oxidant", "ωB97M-V": -188.1, "PBE0-D3(BJ)": -175.4, "r²SCAN-D4": -182.5, "LC-ωPBE-D3(BJ)": -184.2, "CCSD(T)": -194.6, "ωB97M-V in C-PCM": -180.1}, {"member": "Br₂, as an oxidant", "ωB97M-V": -102.0, "PBE0-D3(BJ)": -98.6, "r²SCAN-D4": -100.6, "LC-ωPBE-D3(BJ)": -98.5, "CCSD(T)": -98.6, "ωB97M-V in C-PCM": -92.6}], "agreement": {"margin": 4.0, "all methods": {"on_each_member's_sign": {"agree": 6, "disagree": 0, "too_close_to_tell": 1}, "on_each_pair's_order": {"agree": 20, "disagree": 0, "too_close_to_tell": 1}}, "PBE0-D3(BJ) against ωB97M-V": {"on_each_member's_sign": {"agree": 6, "disagree": 0, "too_close_to_tell": 1}, "on_each_pair's_order": {"agree": 21, "disagree": 0}, "mean_difference": 7.87, "mean_absolute_difference_as_percent_of_the_mean_size": 14.3, "mean_absolute_difference_in_changes_between_members_as_percent_of_their_mean_size": 6.0}, "r²SCAN-D4 against ωB97M-V": {"on_each_member's_sign": {"agree": 7, "disagree": 0}, "on_each_pair's_order": {"agree": 21, "disagree": 0}, "mean_difference": 2.29, "mean_absolute_difference_as_percent_of_the_mean_size": 4.2, "mean_absolute_difference_in_changes_between_members_as_percent_of_their_mean_size": 2.2}, "LC-ωPBE-D3(BJ) against ωB97M-V": {"on_each_member's_sign": {"agree": 7, "disagree": 0}, "on_each_pair's_order": {"agree": 21, "disagree": 0}, "mean_difference": 3.23, "mean_absolute_difference_as_percent_of_the_mean_size": 5.9, "mean_absolute_difference_in_changes_between_members_as_percent_of_their_mean_size": 1.2}, "CCSD(T) against ωB97M-V": {"on_each_member's_sign": {"agree": 7, "disagree": 0}, "on_each_pair's_order": {"agree": 21, "disagree": 0}, "mean_difference": 3.31, "mean_absolute_difference_as_percent_of_the_mean_size": 9.4, "mean_absolute_difference_in_changes_between_members_as_percent_of_their_mean_size": 5.9}, "ωB97M-V in C-PCM against ωB97M-V": {"on_each_member's_sign": {"agree": 7, "disagree": 0}, "on_each_pair's_order": {"agree": 20, "disagree": 0, "too_close_to_tell": 1}, "mean_difference": 5.04, "mean_absolute_difference_as_percent_of_the_mean_size": 9.4, "mean_absolute_difference_in_changes_between_members_as_percent_of_their_mean_size": 4.7}}}]}